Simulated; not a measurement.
{"formula": "ErMn2Si2", "space_group": "I4/mmm", "property": "relaxed structure and formation energy", "method": {"name": "r²SCAN", "program": "our DFT code", "known_error": "On magnetic metals in our tests, it missed measured formation enthalpies by 0.08 eV per atom and volumes by 2% on average. Its competing phases and elements may have used one too. Put on one zero, their energies agreed within 0.13 meV per atom in nine of ten, but about one magnetic run in fifty ended in another state."}, "notes": ["A learned potential took the relaxation's first steps, and DFT finished it. No distortion of lower symmetry was looked for, except any that an order of spins or orbitals brings, so the crystal may be unstable against one.", "The hull is built from a list of measured and predicted phases of these elements, in the same method. Most of those were relaxed by a learned potential and then loosely by DFT, which in a few left the potential's cell as it was.", "The states at the Fermi level are averaged over about 0.1 eV.", "Our list of phases has no other structure of this formula, so none was compared.", "Er is calculated as trivalent, with its 4f electrons held in the core, so their moment and levels are left out. Its PAW file is pslibrary's, regenerated with an added f projector that was set by agreement with VASP.", "r²SCAN can give a metal moments that are too large, or that the real one lacks, and can choose the wrong order."], "values": {"formation_energy_eV_per_atom": -0.637, "energy_above_hull_meV_per_atom": 0, "band_gap_eV": 0.0, "states_at_fermi_level_per_eV_per_atom": 0.37, "unenhanced_sommerfeld_coefficient_mJ_per_K2_per_mol_of_atoms": 0.88, "density_g_per_cm3": 7.14, "volume_Å3_per_atom": 15.49, "magnetic_order_without_4f_moments": "antiferromagnetic", "kind_of_order_is_decided_in_this_method": true, "net_moment_without_4f_moments_μB_per_formula_unit": 0.0, "dimensions_of_bonding": 3, "is_polar": false, "nearest_neighbours_Å": {"Mn–Si": 2.38, "Er–Si": 2.99}, "neighbours": {"Er": "8 Si at 2.99 Å and 8 Mn at 3.24 Å", "Mn": "4 Si at 2.38 Å, 4 Mn at 2.73 Å and 4 Er at 3.24 Å", "Si": "4 Mn at 2.38 Å, 1 Si at 2.43 Å and 4 Er at 2.99 Å"}, "shortest_distances_of_other_pairs_Å": {"Er–Er": 3.85}, "lowest_mixture_of_other_formulas": [{"formula": "Mn5Si3", "space_group": "P6_3/mcm", "share_of_atoms": 0.533, "formation_energy_eV_per_atom": -0.378, "structure_is_from": "the Materials Project"}, {"formula": "Er2MnSi2", "space_group": "C2/m", "share_of_atoms": 0.333, "formation_energy_eV_per_atom": -0.78, "structure_is_by_analogy": true}, {"formula": "ErSi", "space_group": "Pnma", "share_of_atoms": 0.133, "formation_energy_eV_per_atom": -0.891, "structure_is_from": "the Materials Project"}], "energy_above_that_mixture_meV_per_atom": -56}, "structure": {"cell": {"a": 3.855, "c": 10.426}, "sites": [["Er", "2a", 0, 0, 0], ["Mn", "4d", 0, 0.5, 0.25], ["Si", "4e", 0, 0, 0.3832]], "relaxed_in": "r²SCAN", "before_relaxation": {"source": "a calculated one from the Materials Project", "space_group": "I4/mmm", "cell": {"a": 3.854, "c": 10.432}, "sites": [["Er", "2a", 0, 0, 0], ["Mn", "4d", 0, 0.5, 0.25], ["Si", "4e", 0, 0, 0.3834]]}}, "notes_on_the_results": {"notes": ["The formation energy is relative to hcp Er (with weak ferromagnetic 5d moments in r²SCAN; another order or stacking of that metal may lie slightly lower), antiferromagnetic δ-Mn (lower in r²SCAN than its usual form) and diamond Si.", "The relaxed crystal is itself among the listed phases, one from the Materials Project, and the Materials Project or the COD lists a sample in its space group.", "Formation energies here have false steps from one lanthanide to the next. The energy above the hull mostly cancels these steps. These calculations overstate the lanthanides' contraction. In our r²SCAN tests against measured cells, insulators' volumes were typically 2% too large with Pr or Nd and 1 to 2% too small with Dy to Tm, against 0.5% too large with Y, La or Lu."]}, "run_times": {"relaxation_and_ground_state": ["The learned potential PET-OMat, first guess at the structure, which DFT may not use (5 atoms): 9 s on 4 vCPUs (AMD EPYC).", "Our DFT code, r²SCAN single point, 18 runs: from 5 s (5 atoms, 400 k-points, light settings) to 25 s (20 atoms, 98 k-points, spin-polarised, light settings) on 4 vCPUs (AMD EPYC), summing to 3.1 min.", "Our DFT code, r²SCAN single point, 5 runs (spin-polarised): from 6 s (10 atoms, 288 k-points, light settings) to 27 s (20 atoms, 128 k-points, light settings) on 16 vCPUs (AMD EPYC), summing to 61 s.", "Our DFT code, r²SCAN relaxation, 2 runs (5 atoms, 512 k-points, spin-polarised, 6 steps): 15 to 18 s each on 4 vCPUs (AMD EPYC).", "Our DFT code, r²SCAN relaxation (10 atoms, 240 k-points, spin-polarised, 7 steps): 17 s on 16 vCPUs (AMD EPYC).", "Our DFT code, r²SCAN single point, 2 runs (spin-polarised, light settings): 8 s (5 atoms, 400 k-points) and 15 s (10 atoms, 200 k-points) on 4 vCPUs (AMD EPYC).", "Our DFT code, r²SCAN single point with band energies (10 atoms, 588 k-points, bands at 149 k-points, spin-polarised): 11 s on 16 vCPUs (AMD EPYC).", "Together these used 40 vCPU-minutes."]}}